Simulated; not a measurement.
{"formula": "Sc2ZrFeCu2Al3", "space_group": "Amm2", "property": "altermagnetism and spin splitting", "method": {"name": "r²SCAN", "program": "dft", "known_error": "Its classing of a given order agreed with a second analysis for all 137 antiferromagnets in our tests, so it is as sure as the calculated order and structure."}, "notes": ["The remaining notes are on the crystal's structure and ground state.", "r²SCAN puts the magnetic metals Cr, Fe and Co too low in energy beside many of their compounds, so one that has been made can seem unstable, most of all where that element is among its competing phases.", "r²SCAN can give a metal moments that are too large, or that the real one lacks, and can choose the wrong order."], "values": {"is_altermagnet": false, "largest_spin_moment_within_a_sphere_μB": 2.2}, "structure": {"cell": {"a": 4.111, "b": 11.376, "c": 6.386}, "sites": [["Sc", "4d", 0, 0.2108, 0], ["Zr", "2a", 0, 0, 0.3813], ["Fe", "2a", 0, 0, 0.8059], ["Cu", "4e", 0.5, 0.1668, 0.2937], ["Al", "2b", 0.5, 0, 0.0403], ["Al", "4e", 0.5, 0.1194, 0.6745]], "relaxed_in": "r²SCAN", "starting_structure": "a calculated one from the Open Quantum Materials Database"}, "ground_state": {"method": "r²SCAN", "program": "dft", "energy_above_hull_meV_per_atom": 76, "magnetic_order": "antiferromagnetic"}, "notes_on_the_results": {"notes": ["In the calculated order, spins are opposed in all of the Fe–Fe pairs at 4.11 Å. The real crystal's pattern can be another.", "It isn't an altermagnet, since a translation takes one spin's atoms to the other's, which makes the two spins' bands the same at every k-point. None of the orders that were searched is one."]}}